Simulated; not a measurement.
{"formula": "TmPtAl", "space_group": "Pnma", "property": "electric field gradients and quadrupole couplings", "method": {"name": "r²SCAN", "program": "our DFT code", "known_error": "These runs use's own PAW data, which differ from the ground state's."}, "notes": ["The gradients are for atoms at rest. Vzz is the tensor's principal value of largest size. A coupling is the size of eQVzz/h, for the isotope's tabulated quadrupole moment Q (Stone, IAEA, INDC(NDS)-0833, 2021).", "Spin–orbit coupling is left out, which can move the gradients at and beside Pt. In our tests it moved some heavy elements' by next to nothing, and Bi's in Bi₂Se₃ by over half.", "We haven't compared a gradient at Pt with measurement, so the known error doesn't cover it.", "In our tests on five metals of lanthanides with 4f in the core, each relaxed in both codes, our DFT code's and VASP's gradients at atoms other than the lanthanide and Pt differed by up to a quarter, and small ones and their asymmetries by more.", "Any hyperfine field from the 4f moments of Tm is left out.", "The remaining notes are on the crystal's structure and ground state.", "Tm is calculated as trivalent, with its 4f electrons held in the core, so their moment and levels are left out. Its PAW file is pslibrary's, regenerated with an added f projector that was set by agreement with VASP.", "The ground state's values with spin–orbit coupling are our DFT code's without it, plus the changes that VASP finds in r²SCAN, since our DFT code can't add it with our PAW files that hold 4f electrons in the core."], "caution": "Some of these results are doubtful; see the notes after them.", "structure": {"cell": {"a": 6.77, "b": 4.366, "c": 7.681}, "sites": [["Tm", "4c", 0.0292, 0.25, 0.1808], ["Pt", "4c", 0.2688, 0.25, 0.8817], ["Al", "4c", 0.1435, 0.25, 0.5626]], "relaxed_in": "r²SCAN", "starting_structure": "a calculated one from the Materials Project"}, "values": {"sites": {"Tm": {"Vzz_1e21_V_per_m2": null}, "Pt": {"Vzz_1e21_V_per_m2": 33.4, "asymmetry": 0.54, "Vzz_axis": "at 44° to its shortest bond (to Al)"}, "Al": {"Vzz_1e21_V_per_m2": -1.23, "asymmetry": 0.79, "isotope": "27Al", "quadrupole_coupling_size_MHz": 4.36, "highest_NQR_line_MHz": 1.19}}}, "ground_state": {"method": "r²SCAN", "program": "our DFT code", "energy_above_hull_meV_per_atom": 0, "magnetic_order_without_4f_moments": "none"}, "notes_on_the_results": {"notes": ["In 10²¹ V/m², Vzz comes out as +12.0 (asymmetry 0.00) at Tm. That isn't given as a value, since the 4f electrons are frozen as a round shell, which leaves out their own gradient.", "By Löwdin's projections in our DFT code, Pt's d orbitals hold 8.98 electrons, and dxy + dx²−y² − (dxz + dyz)/2 − dz² is −0.02, with z along the axis of Vzz. These counts move charge from anions to cations, so they compare only between sites with like neighbours, and to about 0.03 electron. A positive imbalance makes Vzz more positive, but uneven p orbitals, which aren't counted, often outweigh it.", "The gradient at Pt is what is left of large parts that cancel.", "At Al, a coarser mesh of k-points may change the gradient by up to a quarter, or by 0.04 × 10²¹ V/m² where it is small.", "The remaining notes are on the crystal's structure and ground state.", "Learned potentials relaxed some other structures of this formula and put them higher, and DFT didn't calculate them, so one may still be lower."]}, "run_times": {"this_property": ["Our DFT code, r²SCAN single point with electric field gradients (12 atoms, 840 k-points): 2.8 min on 4 vCPUs (Intel Xeon).", "Our DFT code, r²SCAN single point with electric field gradients on a coarser k-mesh as a check (12 atoms, 400 k-points): 17 s on 4 vCPUs (AMD EPYC).", "Our DFT code, r²SCAN single point (12 atoms, 400 k-points): 13 s on 16 vCPUs (AMD EPYC).", "Together these used 16 vCPU-minutes."]}}